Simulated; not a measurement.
{"material": "amorphous Ge₀.₈Si₀.₂O₂ on 4H-SiC", "family": "amorphous insulators on GaN and silicon carbide", "design": {"channel": "4H-SiC", "host": "Ge", "guest": "Si", "share": 0.2, "nitrogen": 0}, "what": "one cell of amorphous Ge₀.₈Si₀.₂O₂", "formula": "Ge32O80Si8", "method": "Quenched from the melt with the learned potential PET-MAD, which also gave the vibrations, and relaxed with its cell in r²SCAN (our DFT code). The gap with vibrations is from one snapshot, so its difference from the gap at rest is noisy. A gap is at Γ. It passes over one filled level for every 20 anions, and up to as many empty ones that are spread over fewer than ten atoms. The optical permittivity is from r²SCAN in VASP.", "check_against_measurements": {"summary": "Barriers for holes were compared with 18 photoemission values from three groups, mostly of simple oxides on GaN. A change of insulator within one group's values was 0.63 eV off, against 1.03 eV for predicting no change, but among the metal oxides alone it was hardly better than predicting no change. Barriers for electrons failed the same check (1.6 eV off, no better than no change), and oxynitrides, the interface's own dipole and the other properties are unchecked.", "properties": {"barrier for holes": {"bar": "missed, with an error in a change of 0.63 eV, where 0.5 was allowed and predicting no change gives 1.03", "least_change_taken_as_resolved": "0.65 eV"}}, "failed": {"barrier for electrons": "an error in a change of 1.63 eV, against a bar of 0.50 and 1.60 for predicting no change"}}, "known_limit": "Against 12 measured cases on GaN and SiC, ten of this method's conduction edges were within about 0.8 eV, as often high as low. MgO's was about 3 eV too low, and that of an oxide of Al and Ti 1.5 eV too high. So a change in the barrier for electrons between insulators was no better than predicting none.", "caveats": ["By our own rule, a cell is partly crystallised if its cations' strongest Bragg peak is over half a perfect crystal's. Glassy ones have 0.15 to 0.4 of it, and some lie between.", "The hybrid's gaps of these glasses can miss those of real films by about 2 eV either way. Silica's is 9.9 eV against a measured 8.9 (Afanas'ev and Stesmans, 2000), and MgO's barriers on GaN are 2.3 eV for holes and 0.1 for electrons, against a measured 1.2 and 2.8 (Supardan and colleagues, 2019)."], "quench_ps": 14.7, "partly_crystallised": false, "density_g_cm3": 3.295, "optical_permittivity_zz": 2.432, "gap_ev": {"r2scan": 4.413, "hse06": 5.621, "dielectric_dependent_pbe0": 8.13, "dielectric_dependent_pbe0_with_vibrations": 7.788}, "cations": {"Ge": {"anions_around": 4.031, "median_bond_angstrom": 1.745}, "Si": {"anions_around": 4.0, "median_bond_angstrom": 1.627}}, "largest_force_left_ev_angstrom": 0.025, "structure_from_learned_potential": {"lattice_angstrom": [[12.517, 0.0, 0.0], [0.0, 12.517, 0.0], [0.0, 0.0, 12.517]], "sites_fractional": [["O", 0.4733, 0.7933, 0.3939], ["O", 0.2791, 0.5791, 0.5077], ["O", 0.0096, 0.5774, 0.4319], ["O", 0.6285, 0.7387, 0.6284], ["O", 0.4683, 0.0343, 0.5603], ["Ge", 0.7649, 0.7668, 0.6114], ["Ge", 0.3165, 0.5856, 0.6415], ["O", 0.8263, 0.5967, 0.3116], ["O", 0.6562, 0.1467, 0.5504], ["O", 0.7869, 0.9063, 0.0477], ["O", 0.0843, 0.8411, 0.3837], ["O", 0.1402, 0.8745, 0.1745], ["Ge", 0.894, 0.6354, 0.7995], ["O", 0.8351, 0.4707, 0.0787], ["Ge", 0.0738, 0.0557, 0.9272], ["O", 0.9998, 0.4751, 0.2291], ["Ge", 0.5622, 0.0987, 0.6403], ["O", 0.4888, 0.1863, 0.7194], ["O", 0.1585, 0.7423, 0.9896], ["Ge", 0.439, 0.0798, 0.1844], ["Ge", 0.2734, 0.1626, 0.0127], ["O", 0.0511, 0.1967, 0.5573], ["Ge", 0.8199, 0.0034, 0.9548], ["Ge", 0.2699, 0.4615, 0.4327], ["Ge", 0.2796, 0.3644, 0.7678], ["O", 0.1766, 0.4033, 0.8534], ["O", 0.3466, 0.8617, 0.0517], ["O", 0.5922, 0.3918, 0.2774], ["Ge", 0.8449, 0.4004, 0.7563], ["O", 0.9295, 0.2994, 0.7147], ["O", 0.6437, 0.0271, 0.7276], ["O", 0.0197, 0.587, 0.0283], ["O", 0.0732, 0.0582, 0.7877], ["Si", 0.8482, 0.8046, 0.0964], ["O", 0.2771, 0.7923, 0.3046], ["Ge", 0.1045, 0.8362, 0.5199], ["O", 0.6933, 0.2027, 0.3474], ["O", 0.8229, 0.7297, 0.7314], ["O", 0.5383, 0.0619, 0.0854], ["O", 0.5165, 0.7819, 0.1866], ["Ge", 0.3291, 0.0424, 0.5532], ["Ge", 0.5468, 0.5924, 0.9236], ["Ge", 0.1447, 0.7394, 0.6942], ["Ge", 0.7758, 0.7122, 0.254], ["O", 0.5109, 0.6005, 0.3056], ["Si", 0.6199, 0.1504, 0.0323], ["O", 0.0413, 0.3672, 0.0335], ["O", 0.432, 0.6619, 0.6559], ["O", 0.3574, 0.1197, 0.908], ["O", 0.7646, 0.7022, 0.1118], ["Ge", 0.9736, 0.4741, 0.0935], ["O", 0.6637, 0.7466, 0.327], ["Ge", 0.8711, 0.596, 0.4444], ["Ge", 0.4754, 0.4673, 0.2848], ["Si", 0.5585, 0.6362, 0.6669], ["O", 0.783, 0.9036, 0.6003], ["O", 0.1888, 0.3672, 0.4956], ["O", 0.8706, 0.8162, 0.2269], ["O", 0.15, 0.8516, 0.778], ["O", 0.8058, 0.3983, 0.8896], ["Ge", 0.4355, 0.7563, 0.0772], ["Ge", 0.7792, 0.9973, 0.703], ["O", 0.8358, 0.2451, 0.5028], ["Si", 0.7093, 0.2341, 0.4721], ["O", 0.8271, 0.7177, 0.4969], ["O", 0.4784, 0.1928, 0.2582], ["O", 0.5889, 0.5397, 0.5843], ["O", 0.7228, 0.0998, 0.9733], ["O", 0.5848, 0.6016, 0.7897], ["O", 0.2776, 0.2998, 0.0411], ["Si", 0.0379, 0.7003, 0.974], ["O", 0.0295, 0.7469, 0.6086], ["O", 0.871, 0.0937, 0.6662], ["O", 0.1382, 0.1706, 0.9736], ["Ge", 0.6044, 0.2553, 0.2523], ["Ge", 0.4524, 0.2073, 0.8524], ["O", 0.6468, 0.5165, 0.9862], ["O", 0.5588, 0.2188, 0.9401], ["Ge", 0.3542, 0.5253, 0.0676], ["O", 0.2139, 0.6251, 0.7304], ["O", 0.1713, 0.9671, 0.9733], ["O", 0.8192, 0.6084, 0.9134], ["O", 0.9167, 0.5182, 0.7286], ["O", 0.1002, 0.6826, 0.2465], ["Ge", 0.9216, 0.2086, 0.608], ["Ge", 0.1744, 0.3823, 0.9921], ["O", 0.8219, 0.9489, 0.8268], ["Si", 0.5379, 0.7269, 0.3024], ["Ge", 0.1822, 0.2466, 0.5642], ["Ge", 0.0757, 0.56, 0.3082], ["Ge", 0.2058, 0.8584, 0.0511], ["O", 0.8141, 0.4944, 0.5192], ["O", 0.2233, 0.7872, 0.5805], ["O", 0.2197, 0.5015, 0.0496], ["O", 0.3516, 0.6542, 0.1189], ["Ge", 0.3713, 0.881, 0.3577], ["O", 0.9476, 0.0529, 0.9839], ["O", 0.2234, 0.2584, 0.6967], ["Ge", 0.6917, 0.4489, 0.5688], ["O", 0.3108, 0.095, 0.1289], ["O", 0.4149, 0.4436, 0.1619], ["O", 0.2, 0.4996, 0.3189], ["O", 0.3895, 0.33, 0.8452], ["O", 0.4257, 0.5254, 0.946], ["Ge", 0.1468, 0.9727, 0.7058], ["O", 0.3961, 0.4194, 0.3903], ["O", 0.3374, 0.4531, 0.6779], ["O", 0.429, 0.974, 0.2719], ["O", 0.2769, 0.018, 0.6806], ["Si", 0.1501, 0.7975, 0.279], ["O", 0.299, 0.9467, 0.4562], ["O", 0.6467, 0.3469, 0.4886], ["Si", 0.774, 0.4988, 0.9674], ["O", 0.5221, 0.723, 0.9716], ["O", 0.2733, 0.1602, 0.5022], ["O", 0.7213, 0.392, 0.6921], ["O", 0.0171, 0.6886, 0.8432], ["O", 0.0838, 0.9627, 0.5794], ["O", 0.6594, 0.2313, 0.1263], ["O", 0.9531, 0.7855, 0.0232]]}, "structure_after_r2scan": {"lattice_angstrom": [[12.085, -0.069, 0.416], [-0.069, 13.024, 0.065], [0.416, 0.065, 12.274]], "sites_fractional": [["O", 0.4605, 0.7924, 0.3977], ["O", 0.2733, 0.5771, 0.5087], ["O", 0.0193, 0.577, 0.436], ["O", 0.6299, 0.7394, 0.6246], ["O", 0.4719, 0.03, 0.5504], ["Ge", 0.7715, 0.7692, 0.6161], ["Ge", 0.3132, 0.5857, 0.6419], ["O", 0.8394, 0.6076, 0.3112], ["O", 0.663, 0.1454, 0.5369], ["O", 0.7668, 0.8952, 0.0395], ["O", 0.0716, 0.8308, 0.3883], ["O", 0.1282, 0.8666, 0.17], ["Ge", 0.8912, 0.6338, 0.7943], ["O", 0.8241, 0.4737, 0.0877], ["Ge", 0.0783, 0.0442, 0.9387], ["O", 0.0024, 0.4791, 0.233], ["Ge", 0.5644, 0.0928, 0.6304], ["O", 0.4879, 0.1788, 0.7111], ["O", 0.1603, 0.7407, 0.9818], ["Ge", 0.4423, 0.0877, 0.1912], ["Ge", 0.2699, 0.1655, 0.0258], ["O", 0.06, 0.1917, 0.5624], ["Ge", 0.8183, 0.9947, 0.9546], ["Ge", 0.2697, 0.4625, 0.4359], ["Ge", 0.2896, 0.3657, 0.7669], ["O", 0.1836, 0.405, 0.8597], ["O", 0.3509, 0.8514, 0.0494], ["O", 0.6004, 0.3958, 0.2689], ["Ge", 0.8419, 0.4063, 0.7528], ["O", 0.9267, 0.307, 0.7076], ["O", 0.6404, 0.0187, 0.717], ["O", 0.0147, 0.5912, 0.0304], ["O", 0.0684, 0.0524, 0.7976], ["Si", 0.8366, 0.8036, 0.09], ["O", 0.2753, 0.8043, 0.2963], ["Ge", 0.0942, 0.8301, 0.526], ["O", 0.7075, 0.2206, 0.3367], ["O", 0.8111, 0.7276, 0.7425], ["O", 0.5406, 0.0752, 0.0807], ["O", 0.5166, 0.7765, 0.1892], ["Ge", 0.329, 0.0452, 0.5461], ["Ge", 0.5444, 0.5888, 0.9205], ["Ge", 0.1358, 0.7379, 0.7037], ["Ge", 0.7775, 0.7149, 0.2598], ["O", 0.5084, 0.601, 0.3083], ["Si", 0.6284, 0.1584, 0.0228], ["O", 0.03, 0.3731, 0.0361], ["O", 0.4302, 0.6617, 0.6553], ["O", 0.3595, 0.1296, 0.9146], ["O", 0.7581, 0.7004, 0.1177], ["Ge", 0.9669, 0.4799, 0.0989], ["O", 0.659, 0.7426, 0.3395], ["Ge", 0.8765, 0.597, 0.4465], ["Ge", 0.4821, 0.4713, 0.2831], ["Si", 0.5599, 0.6366, 0.6618], ["O", 0.7997, 0.8998, 0.6003], ["O", 0.1871, 0.3663, 0.4992], ["O", 0.8651, 0.8215, 0.2191], ["O", 0.1419, 0.8506, 0.7816], ["O", 0.8081, 0.4027, 0.8926], ["Ge", 0.4362, 0.7494, 0.0812], ["Ge", 0.7835, 0.9962, 0.6982], ["O", 0.8445, 0.2536, 0.4972], ["Si", 0.7158, 0.2408, 0.466], ["O", 0.8361, 0.7151, 0.4999], ["O", 0.4851, 0.1943, 0.2663], ["O", 0.5912, 0.5443, 0.5759], ["O", 0.7357, 0.1014, 0.9683], ["O", 0.588, 0.5975, 0.7832], ["O", 0.2696, 0.2982, 0.048], ["Si", 0.036, 0.6986, 0.9695], ["O", 0.018, 0.7419, 0.6207], ["O", 0.8647, 0.1028, 0.6638], ["O", 0.1312, 0.1561, 0.9935], ["Ge", 0.6116, 0.2637, 0.2463], ["Ge", 0.4594, 0.2104, 0.8474], ["O", 0.6364, 0.5118, 0.9886], ["O", 0.5744, 0.2196, 0.9237], ["Ge", 0.3484, 0.5278, 0.076], ["O", 0.2086, 0.6281, 0.7351], ["O", 0.1844, 0.9612, 0.9692], ["O", 0.8184, 0.6037, 0.9171], ["O", 0.913, 0.5232, 0.7175], ["O", 0.1081, 0.6807, 0.245], ["Ge", 0.9223, 0.214, 0.6053], ["Ge", 0.1719, 0.3831, 0.0005], ["O", 0.8267, 0.9497, 0.8216], ["Si", 0.5321, 0.7242, 0.3081], ["Ge", 0.1918, 0.2482, 0.5663], ["Ge", 0.0852, 0.5602, 0.3051], ["Ge", 0.2061, 0.8519, 0.0451], ["O", 0.8157, 0.4899, 0.51], ["O", 0.2176, 0.7857, 0.5796], ["O", 0.211, 0.4945, 0.0677], ["O", 0.3449, 0.6515, 0.1276], ["Ge", 0.3699, 0.8855, 0.3545], ["O", 0.9477, 0.0235, 0.0021], ["O", 0.2324, 0.2627, 0.699], ["Ge", 0.6877, 0.4474, 0.5685], ["O", 0.3094, 0.1047, 0.1446], ["O", 0.4215, 0.45, 0.1607], ["O", 0.211, 0.4992, 0.3157], ["O", 0.4043, 0.3322, 0.8371], ["O", 0.4142, 0.5294, 0.9433], ["Ge", 0.1368, 0.9669, 0.7079], ["O", 0.4025, 0.4206, 0.3958], ["O", 0.3417, 0.4583, 0.6742], ["O", 0.4411, 0.9758, 0.2689], ["O", 0.2684, 0.02, 0.6763], ["Si", 0.1443, 0.7959, 0.2777], ["O", 0.2904, 0.9547, 0.4511], ["O", 0.6444, 0.3438, 0.4951], ["Si", 0.7694, 0.4972, 0.9727], ["O", 0.5278, 0.714, 0.9714], ["O", 0.2872, 0.1656, 0.4997], ["O", 0.7129, 0.3995, 0.6973], ["O", 0.0201, 0.6828, 0.8358], ["O", 0.069, 0.952, 0.5857], ["O", 0.665, 0.2406, 0.1131], ["O", 0.9463, 0.7839, 0.01]]}, "run_times": ["r²SCAN and HSE06 on the channel's crystal in our DFT code (8 atoms): 8 s on 16 vCPUs (Intel Xeon).", "melt, quench and vibrations of the glass with PET-MAD, 6 runs (120 atoms): 2,340 to 3,196 s each on 4 vCPUs (AMD EPYC).", "r²SCAN relaxation of the glass in our DFT code, 6 runs (120 atoms): 107 to 389 s each on 16 vCPUs (AMD EPYC, Intel Xeon).", "levels of the glass in our DFT code, once with HSE06 and twice with dielectric-dependent PBE0, 6 runs (120 atoms): 426 to 855 s each on 16 vCPUs (AMD EPYC, Intel Xeon).", "melt and quench of the insulator on the channel with PET-MAD, 10 runs (285 atoms): 647 to 4,274 s each on 16 vCPUs (AMD EPYC, Intel Xeon).", "r²SCAN relaxation of the stack in our DFT code, 10 runs (381 atoms): 244 to 818 s each on 16 vCPUs (Intel Xeon)."]}